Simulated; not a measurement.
{"formula": "Ag5(PO4)Se", "space_group": "P4/nmm", "property": "point defect", "of": {"defect": "F on Se's site"}, "method": {"name": "r²SCAN supercell at one k-point, searched from several starting structures in PBEsol, corrected for its size, and set against HSE06's band edges", "program": "VASP 6.6.1, with our DFT code for the band edges and the permittivity, and pydefect 0.10.1 for the correction"}, "notes": ["Charges from +1 to −1 were calculated, in a supercell of 66 atoms whose images lie 9.7 Å apart. There, at one mean-value k-point, away from Γ, VASP relaxed twelve defect structures with PBEsol, and then, with r²SCAN, the best at each charge that the defect held. A relaxation stops, often at its first step in the second functional, once it is predicted to gain under 4 meV more in the first or 8 meV in the second, and that gain is counted. One that runs out of steps may have up to 50 meV left. The size correction (after Kumagai and Oba) uses a static permittivity of 10.4 to 15.1 by axis.", "F₂ and O₂ are taken as no richer than at 1000 K and 1 bar, and all else is at 0 K.", "The remaining notes are on the crystal's structure and ground state.", "r²SCAN puts Cu's and Ag's filled d levels too high, so such a compound's gap is typically 0.8 to 1.5 eV too narrow, and can close."], "caution": "Some of these results are doubtful; see the notes after them.", "values": {"host_band_gap_eV": 1.35, "stable_charges": [1, 0, -1], "transition_levels": [{"charges": "+1/0", "above_valence_band_eV": 0.48, "below_conduction_band_eV": 0.87}, {"charges": "0/-1", "above_valence_band_eV": 0.67, "below_conduction_band_eV": 0.68}], "formation_energy_with_fermi_level_at_valence_band_top_eV": {"+1": 0.77, "0": 1.26, "-1": 1.93}, "formation_energy_with_fermi_level_in_mid_gap_eV": 1.25, "growth_for_these_energies": {"favours_the_defect": "most", "chemical_potentials_from_elements_at_0_K_eV": {"F": -2.42, "Se": -0.71}, "in_equilibrium_with": ["solid Ag₃PO₄ (structure by analogy)", "solid Ag₂F from the Materials Project"]}, "unpaired_electrons": {"+1": 0, "0": 1, "-1": 0}}, "structure": {"origin_choice": 2, "cell": {"a": 6.872, "c": 7.29}, "sites": [["Ag", "2c", 0.25, 0.25, 0.0308], ["Ag", "8j", 0.032, 0.032, 0.3053], ["P", "2a", 0.75, 0.25, 0], ["O", "8i", 0.25, 0.5656, 0.8775], ["Se", "2c", 0.25, 0.25, 0.5082]], "relaxed_in": "r²SCAN", "starting_structure": "a calculated one from the Materials Project"}, "ground_state": {"method": "r²SCAN", "program": "our DFT code", "energy_above_hull_meV_per_atom": 0, "magnetic_order": "none"}, "notes_on_the_results": {"notes": ["Aligned by the mean electrostatic potential, HSE06's valence-band top lies 0.53 eV below r²SCAN's, and its conduction-band bottom 0.22 eV above r²SCAN's, whose gap is 0.60 eV with the supercell's settings. Unless it is said below, a deep level stays put while those edges move, so its depth changes by that edge's shift.", "At a charge of +1, it has 4 Ag at 2.15 to 2.67 Å, where Se had 8 Ag at 2.58 to 3.06 Å (of which 4 Ag are now 3.31 to 3.89 Å away), and lies 1.1 Å off the site. At a charge of 0, with one unpaired electron and 61% of the atoms' spin on five Ag and one F, it has 4 Ag at 2.17 to 2.47 Å, where Se had 8 Ag at 2.58 to 3.06 Å (of which 4 Ag are now 3.57 to 4.09 Å away), and lies 1.4 Å off the site. At a charge of −1, it has 4 Ag at 2.38 to 2.98 Å and 2 O at 2.81 Å, where Se had 8 Ag at 2.58 to 3.06 Å (of which 4 Ag are now 2.97 to 3.18 Å away), and lies 0.9 Å off the site.", "The following capture's numbers are only for information, and aren't settled, since its level may in truth be shallow. At a charge of 0 the defect can capture an electron from the conduction-band bottom, which frees 0.68 eV. The atoms then move, by 10.7 amu^½ Å in mass-weighted distance, and give 0.49 eV to phonons, so the emission peaks at 0.19 eV. Of that relaxation, 0.15 eV is the correction for the cell's size, mostly for the ions' polarisation beyond it. The motion and its forces are only those within the cell. By the forces that set off that motion, the phonons' mean energy is 25 meV, and so the Huang–Rhys factor is 19. That makes the band 0.26 eV wide at half its height in the cold, and 0.39 eV at 300 K. The two states' parabolas cross 0.02 eV up, which is the classical barrier to capture without light. Any error in HSE06's gap passes into these energies.", "The level (+1/0) lies inside r²SCAN's own valence band, and would leave the gap if it moved with that edge to HSE06's. The depth of the level (0/−1) is nearly all the valence-band top's move to HSE06's and the size correction, so it may in truth be shallow. The charge 0 is stable by only 0.09 eV, which is within this method's error, so it may not be stable at all. Only the nearest neighbours are listed, so longer bonds may be left out."], "on_the_method": {"known_error": "Twenty donors' levels were 0.15 eV from measured ones on average, but the seven deeper than 0.1 eV were 0.4 off and the worst 1.4; formation energies were 0.5 eV off for Schottky and Frenkel pairs, nearly all in halides, and a like calculation of neutral oxygen vacancies was 0.8 eV off."}}, "run_times": {"this_property": ["Our DFT code, r²SCAN single point (22 atoms, 36 k-points): 24 s on 4 vCPUs (Intel Xeon).", "Our DFT code, HSE06 single point with band energies (22 atoms, 54 k-points, bands at 1 k-point): 3.4 min on 16 vCPUs (Intel Xeon).", "Our DFT code, r²SCAN single point with band energies (22 atoms, 54 k-points, bands at 4 k-points): 37 s on 4 vCPUs (Intel Xeon).", "Our DFT code, r²SCAN DFPT Γ-point phonons, permittivity and Born charges with their ground state (22 atoms, 5×5×5 k-mesh, 8×8×8 k-mesh for the density and further k-points of its own for the field's response): 18 s on one H100 GPU.", "pydefect, finite-size charge corrections, 12 runs: 2 s each on 4 vCPUs (Intel Xeon), summing to 24 s.", "Its runs, timed or not, include those on the perfect crystal, and any on an element, but not those behind its hull of competing phases."]}}